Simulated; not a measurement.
{"formula": "ScNiPdPt", "space_group": "Pmmm", "property": "magnetic ground state among collinear orders", "method": {"name": "r²SCAN", "program": "dft", "known_error": "On metals of V to Ni other than oxides and halides in our tests, it told rightly whether a magnet has a net moment or is an antiferromagnet in 82 of 96, made strong magnets' net moments 14% too large on average, and gave moments to 13 of 22 that have no magnetic order. Its competing phases and elements may have used any of our builds. Put on one zero, their energies agreed within 0.13 meV per atom in nine of ten, but about one magnetic run in fifty ended in another state."}, "notes": ["The moments are spins alone, and a site's is that within a sphere whose radius is about 0.4 of its atom's shortest bond.", "The values with spin–orbit coupling rest on a further run, with no atom moved and the spins started along c. All the others leave it out.", "Moments that are too large can reverse the polarisation's sign, as they do in iron.", "In our tests r²SCAN made most magnetic metals' net moments too large, a few by over half. A weak moment can be several times too large, and even a large one may not be real."], "caution": "Some of these results are doubtful; see the notes after them.", "structure": {"cell": {"a": 3.785, "b": 3.933, "c": 3.95}, "sites": [["Sc", "1a", 0, 0, 0], ["Ni", "1g", 0, 0.5, 0.5], ["Pd", "1f", 0.5, 0.5, 0], ["Pt", "1d", 0.5, 0, 0.5]], "relaxed_in": "r²SCAN", "starting_structure": "a calculated one from the Alexandria database"}, "values": {"magnetic_order": "ferromagnetic", "kind_of_order_is_decided_in_this_method": true, "net_moment_μB_per_formula_unit": 0.55, "magnetisation_T": 0.11, "site_moments_μB": {"Sc": -0.06, "Ni": 0.54, "Pd": 0.09, "Pt": 0.09}, "spin_polarisation_at_fermi_level_percent": -68, "with_spin_orbit": {"sizes_of_spin_moments_μB": {"Ni": 0.54}, "net_spin_moment_μB_per_formula_unit": 0.55}, "without_it_on_the_same_k_points": {"sizes_of_spin_moments_μB": {"Ni": 0.54}, "net_spin_moment_μB_per_formula_unit": 0.55}, "list_of_orders": [{"order": "parallel spins", "energy_meV_per_magnetic_atom": 0}, {"order": "spins opposed in half of the Ni–Ni pairs at 3.78 Å, none at 3.93 Å and none at 3.95 Å", "energy_meV_per_magnetic_atom": 15.0}, {"order": "spins opposed in all of the Ni–Ni pairs at 3.78 Å, none at 3.93 Å and none at 3.95 Å", "energy_meV_per_magnetic_atom": 25}, {"order": "spins opposed in none of the Ni–Ni pairs at 3.78 Å, all at 3.93 Å and none at 3.95 Å (0.3 μB on Ni)", "energy_meV_per_magnetic_atom": 32}]}, "ground_state": {"method": "r²SCAN", "program": "dft", "energy_above_hull_meV_per_atom": 21}, "notes_on_the_results": {"notes": ["By their coarse meshes of k-points, the list's energies can be several meV off.", "The polarisation is averaged over about 0.1 eV, and is negative since it favours the minority spin.", "This is the lowest state found from ten collinear starts. The list's distances and energies, per Ni, are from rougher runs with fewer k-points, on the structure relaxed from parallel spins. With the two compared states relaxed and with the full k-points, the best other state of short period (spins opposed in all of the pairs at 3.78 Å, none at 3.93 Å and none at 3.95 Å) lies 24 meV per Ni higher. An order that turns over less often, as with two layers up and two down, or unevenly, as with one spin in four, lies closer to parallel spins, at +14.9 meV per Ni with the full k-points, but isn't counted as the best other state. The list leaves out further states, from +35 up."]}}